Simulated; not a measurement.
{"formula": "LiSrCoF6", "space_group": "P2_1/c", "property": "infrared spectrum", "method": {"name": "r²SCAN+U (U = 2.3 eV on Co), from the harmonic vibrations at Γ and the Born charges, with those charges from Berry phases, and with the electronic permittivity in HSE06", "program": "dft", "known_error": "In our tests of r²SCAN on 200 measured infrared and Raman lines of 41 crystals, half of the frequencies were within 1.6% and nine in ten within 7%, soft ones worst, but no intensity was compared with a measurement; none of those tests was on a magnet."}, "notes": ["In our tests HSE06's electronic permittivity was 5% below the measured one in MnO, and 7 to 25% below PBEsol+U's in four oxides.", "By symmetry, the optical modes are 27Ag + 27Bg, seen in Raman spectra alone; and 26Au + 25Bu, seen in infrared spectra alone.", "Only a few kinds of bond are examined in naming a mode's motion, so it may also stretch others.", "The lines are at their harmonic, transverse frequencies. Stability away from Γ wasn't calculated. Intensities are areas, averaged over directions and for a mole of the formula as it's written. A relative one has the largest as 100, and is null where symmetry forbids the line. Brackets give the direction of the field that is absorbed. Only the main shares of the kinetic energy are given.", "The remaining notes are on the crystal's structure and ground state.", "In our tests on five chlorides and bromides, the gap in r²SCAN with a U was up to 1.5 eV too narrow. We have tested no fluoride, whose gap may be several eV too narrow.", "r²SCAN+U can choose the wrong magnetic order, or give one to a crystal that really has none."], "caution": "The crystal's structure or ground state is in some doubt; see the notes after the results.", "structure": {"cell": {"a": 5.317, "b": 8.605, "c": 10.236, "beta": 93.13}, "sites": [["Li", "4e", 0.2085, 0.0793, 0.2525], ["Sr", "4e", 0.2514, 0.7, 0.501], ["Co", "4e", 0.2934, 0.0825, 0.7415], ["F", "4e", 0.0228, 0.0443, 0.863], ["F", "4e", 0.1127, 0.2334, 0.6364], ["F", "4e", 0.1376, 0.5833, 0.1529], ["F", "4e", 0.3842, 0.2439, 0.3476], ["F", "4e", 0.4081, 0.5965, 0.8547], ["F", "4e", 0.5137, 0.5358, 0.3646]], "relaxed_in": "r²SCAN+U (U = 2.3 eV on Co)", "starting_structure": "a measured one from the Crystallography Open Database"}, "values": {"infrared_active_lines": 51, "strongest_line_cm-1": 490, "its_intensity_km_per_mol": 312, "total_intensity_km_per_mol": 2483, "highest_polar_longitudinal_frequency_cm-1": 612, "lines": [{"frequency_cm-1": 67, "symmetry": "Ag", "relative_intensity": null, "raman_active": true, "kinetic_energy": "F 53%, Co 26%, Sr 18%", "motion": "shifts CoF₆ groups"}, {"frequency_cm-1": 73, "symmetry": "Au (∥ b)", "relative_intensity": 0, "raman_active": false, "kinetic_energy": "F 81%"}, {"frequency_cm-1": 76, "symmetry": "Ag", "relative_intensity": null, "raman_active": true, "kinetic_energy": "F 48%, Sr 27%, Co 25%"}, {"frequency_cm-1": 79, "symmetry": "Bg", "relative_intensity": null, "raman_active": true, "kinetic_energy": "F 64%, Co 25%", "motion": "shifts CoF₆ groups"}, {"frequency_cm-1": 80, "symmetry": "Ag", "relative_intensity": null, "raman_active": true, "kinetic_energy": "Sr 44%, F 34%, Co 19%"}, {"frequency_cm-1": 85, "symmetry": "Bg", "relative_intensity": null, "raman_active": true, "kinetic_energy": "F 51%, Sr 38%"}, {"frequency_cm-1": 88, "symmetry": "Bu (⊥ b)", "relative_intensity": 6, "raman_active": false, "kinetic_energy": "F 51%, Sr 46%"}, {"frequency_cm-1": 88, "symmetry": "Au (∥ b)", "relative_intensity": 3, "raman_active": false, "kinetic_energy": "F 68%, Sr 28%", "motion": "turns CoF₆ groups"}, {"frequency_cm-1": 96, "symmetry": "Ag", "relative_intensity": null, "raman_active": true, "kinetic_energy": "F 75%, Sr 18%"}, {"frequency_cm-1": 102, "symmetry": "Bu (⊥ b)", "relative_intensity": 11, "raman_active": false, "kinetic_energy": "F 62%, Sr 36%"}, {"frequency_cm-1": 102, "symmetry": "Ag", "relative_intensity": null, "raman_active": true, "kinetic_energy": "F 69%, Sr 18%"}, {"frequency_cm-1": 102, "symmetry": "Au (∥ b)", "relative_intensity": 2, "raman_active": false, "kinetic_energy": "F 73%, Co 17%"}, {"frequency_cm-1": 108, "symmetry": "Bg", "relative_intensity": null, "raman_active": true, "kinetic_energy": "F 68%, Co 19%"}, {"frequency_cm-1": 110, "symmetry": "Bg", "relative_intensity": null, "raman_active": true, "kinetic_energy": "Sr 57%, F 37%"}, {"frequency_cm-1": 111, "symmetry": "Au (∥ b)", "relative_intensity": 5, "raman_active": false, "kinetic_energy": "F 52%, Co 23%, Sr 23%"}, {"frequency_cm-1": 112, "symmetry": "Bu (⊥ b)", "relative_intensity": 5, "raman_active": false, "kinetic_energy": "F 70%, Sr 28%"}, {"frequency_cm-1": 115, "symmetry": "Ag", "relative_intensity": null, "raman_active": true, "kinetic_energy": "Sr 48%, F 47%"}, {"frequency_cm-1": 115, "symmetry": "Bg", "relative_intensity": null, "raman_active": true, "kinetic_energy": "F 61%, Sr 19%, Co 18%"}, {"frequency_cm-1": 122, "symmetry": "Bu (⊥ b)", "relative_intensity": 14, "raman_active": false, "kinetic_energy": "F 70%, Sr 28%"}, {"frequency_cm-1": 123, "symmetry": "Au (∥ b)", "relative_intensity": 0, "raman_active": false, "kinetic_energy": "F 49%, Sr 48%"}, {"frequency_cm-1": 128, "symmetry": "Ag", "relative_intensity": null, "raman_active": true, "kinetic_energy": "F 67%, Sr 27%"}, {"frequency_cm-1": 130, "symmetry": "Bg", "relative_intensity": null, "raman_active": true, "kinetic_energy": "Sr 62%, F 32%"}, {"frequency_cm-1": 141, "symmetry": "Au (∥ b)", "relative_intensity": 4, "raman_active": false, "kinetic_energy": "F 48%, Sr 33%, Co 17%"}, {"frequency_cm-1": 143, "symmetry": "Bu (⊥ b)", "relative_intensity": 3, "raman_active": false, "kinetic_energy": "F 66%, Co 33%"}, {"frequency_cm-1": 149, "symmetry": "Au (∥ b)", "relative_intensity": 11, "raman_active": false, "kinetic_energy": "F 91%", "motion": "bends CoF₆ groups"}, {"frequency_cm-1": 153, "symmetry": "Bg", "relative_intensity": null, "raman_active": true, "kinetic_energy": "F 72%, Sr 23%"}, {"frequency_cm-1": 154, "symmetry": "Ag", "relative_intensity": null, "raman_active": true, "kinetic_energy": "F 70%, Sr 20%"}, {"frequency_cm-1": 159, "symmetry": "Bu (⊥ b)", "relative_intensity": 12, "raman_active": false, "kinetic_energy": "F 61%, Sr 31%"}, {"frequency_cm-1": 160, "symmetry": "Bg", "relative_intensity": null, "raman_active": true, "kinetic_energy": "F 60%, Sr 21%, Co 17%"}, {"frequency_cm-1": 161, "symmetry": "Ag", "relative_intensity": null, "raman_active": true, "kinetic_energy": "F 68%, Sr 24%"}, {"frequency_cm-1": 162, "symmetry": "Au (∥ b)", "relative_intensity": 0, "raman_active": false, "kinetic_energy": "Sr 71%, F 24%"}, {"frequency_cm-1": 165, "symmetry": "Bu (⊥ b)", "relative_intensity": 0, "raman_active": false, "kinetic_energy": "F 73%"}, {"frequency_cm-1": 180, "symmetry": "Bg", "relative_intensity": null, "raman_active": true, "kinetic_energy": "F 65%"}, {"frequency_cm-1": 182, "symmetry": "Bu (⊥ b)", "relative_intensity": 4, "raman_active": false, "kinetic_energy": "F 90%", "motion": "bends CoF₆ groups"}, {"frequency_cm-1": 187, "symmetry": "Au (∥ b)", "relative_intensity": 0, "raman_active": false, "kinetic_energy": "F 84%", "motion": "bends CoF₆ groups"}, {"frequency_cm-1": 193, "symmetry": "Bg", "relative_intensity": null, "raman_active": true, "kinetic_energy": "F 75%, Sr 23%"}, {"frequency_cm-1": 194, "symmetry": "Au (∥ b)", "relative_intensity": 5, "raman_active": false, "kinetic_energy": "F 82%"}, {"frequency_cm-1": 197, "symmetry": "Au (∥ b)", "relative_intensity": 8, "raman_active": false, "kinetic_energy": "F 85%"}, {"frequency_cm-1": 200, "symmetry": "Bg", "relative_intensity": null, "raman_active": true, "kinetic_energy": "F 60%, Co 23%, Li 16%"}, {"frequency_cm-1": 200, "symmetry": "Ag", "relative_intensity": null, "raman_active": true, "kinetic_energy": "F 86%", "motion": "bends CoF₆ groups"}, {"frequency_cm-1": 206, "symmetry": "Ag", "relative_intensity": null, "raman_active": true, "kinetic_energy": "F 77%", "motion": "bends CoF₆ groups"}, {"frequency_cm-1": 206, "symmetry": "Bg", "relative_intensity": null, "raman_active": true, "kinetic_energy": "F 90%"}, {"frequency_cm-1": 206, "symmetry": "Bu (⊥ b)", "relative_intensity": 4, "raman_active": false, "kinetic_energy": "F 68%", "motion": "bends CoF₆ groups"}, {"frequency_cm-1": 216, "symmetry": "Bu (⊥ b)", "relative_intensity": 23, "raman_active": false, "kinetic_energy": "F 58%, Sr 18%"}, {"frequency_cm-1": 217, "symmetry": "Ag", "relative_intensity": null, "raman_active": true, "kinetic_energy": "F 79%, Sr 17%"}, {"frequency_cm-1": 231, "symmetry": "Bg", "relative_intensity": null, "raman_active": true, "kinetic_energy": "F 78%", "motion": "bends CoF₆ groups"}, {"frequency_cm-1": 231, "symmetry": "Bu (⊥ b)", "relative_intensity": 13, "raman_active": false, "kinetic_energy": "F 62%, Li 20%, Co 15%", "motion": "bends CoF₆ groups"}, {"frequency_cm-1": 235, "symmetry": "Ag", "relative_intensity": null, "raman_active": true, "kinetic_energy": "F 50%, Li 45%"}, {"frequency_cm-1": 236, "symmetry": "Bg", "relative_intensity": null, "raman_active": true, "kinetic_energy": "F 64%, Li 25%"}, {"frequency_cm-1": 236, "symmetry": "Au (∥ b)", "relative_intensity": 0, "raman_active": false, "kinetic_energy": "F 55%, Li 36%"}, {"frequency_cm-1": 237, "symmetry": "Bu (⊥ b)", "relative_intensity": 9, "raman_active": false, "kinetic_energy": "F 76%, Co 17%", "motion": "bends CoF₆ groups"}, {"frequency_cm-1": 238, "symmetry": "Au (∥ b)", "relative_intensity": 26, "raman_active": false, "kinetic_energy": "F 80%", "motion": "bends CoF₆ groups"}, {"frequency_cm-1": 239, "symmetry": "Ag", "relative_intensity": null, "raman_active": true, "kinetic_energy": "F 73%", "motion": "bends CoF₆ groups"}, {"frequency_cm-1": 250, "symmetry": "Bu (⊥ b)", "relative_intensity": 9, "raman_active": false, "kinetic_energy": "F 89%", "motion": "bends CoF₆ groups"}, {"frequency_cm-1": 257, "symmetry": "Ag", "relative_intensity": null, "raman_active": true, "kinetic_energy": "F 75%", "motion": "bends CoF₆ groups"}, {"frequency_cm-1": 257, "symmetry": "Au (∥ b)", "relative_intensity": 29, "raman_active": false, "kinetic_energy": "F 59%, Li 32%"}, {"frequency_cm-1": 265, "symmetry": "Bg", "relative_intensity": null, "raman_active": true, "kinetic_energy": "F 92%", "motion": "bends CoF₆ groups"}, {"frequency_cm-1": 271, "symmetry": "Bg", "relative_intensity": null, "raman_active": true, "kinetic_energy": "F 79%", "motion": "bends CoF₆ groups"}, {"frequency_cm-1": 272, "symmetry": "Au (∥ b)", "relative_intensity": 0, "raman_active": false, "kinetic_energy": "F 62%, Co 20%, Li 15%", "motion": "bends CoF₆ groups"}, {"frequency_cm-1": 273, "symmetry": "Bu (⊥ b)", "relative_intensity": 9, "raman_active": false, "kinetic_energy": "F 78%", "motion": "bends CoF₆ groups"}, {"frequency_cm-1": 276, "symmetry": "Ag", "relative_intensity": null, "raman_active": true, "kinetic_energy": "F 63%, Co 16%, Li 16%", "motion": "bends CoF₆ groups"}, {"frequency_cm-1": 287, "symmetry": "Bu (⊥ b)", "relative_intensity": 16, "raman_active": false, "kinetic_energy": "F 54%, Li 39%"}, {"frequency_cm-1": 298, "symmetry": "Bg", "relative_intensity": null, "raman_active": true, "kinetic_energy": "F 60%, Li 34%"}, {"frequency_cm-1": 301, "symmetry": "Ag", "relative_intensity": null, "raman_active": true, "kinetic_energy": "F 70%, Li 18%", "motion": "bends CoF₆ groups"}, {"frequency_cm-1": 303, "symmetry": "Au (∥ b)", "relative_intensity": 6, "raman_active": false, "kinetic_energy": "F 67%, Li 15%", "motion": "bends CoF₆ groups"}, {"frequency_cm-1": 313, "symmetry": "Bu (⊥ b)", "relative_intensity": 69, "raman_active": false, "kinetic_energy": "F 73%", "motion": "bends CoF₆ groups"}, {"frequency_cm-1": 320, "symmetry": "Bg", "relative_intensity": null, "raman_active": true, "kinetic_energy": "F 84%", "motion": "bends CoF₆ groups"}, {"frequency_cm-1": 327, "symmetry": "Au (∥ b)", "relative_intensity": 2, "raman_active": false, "kinetic_energy": "F 86%", "motion": "stretches Co–F antisymmetrically"}, {"frequency_cm-1": 330, "symmetry": "Ag", "relative_intensity": null, "raman_active": true, "kinetic_energy": "F 64%, Li 20%, Co 16%", "motion": "bends CoF₆ groups"}, {"frequency_cm-1": 334, "symmetry": "Au (∥ b)", "relative_intensity": 7, "raman_active": false, "kinetic_energy": "F 60%, Li 27%", "motion": "bends CoF₆ groups"}, {"frequency_cm-1": 336, "symmetry": "Ag", "relative_intensity": null, "raman_active": true, "kinetic_energy": "F 81%"}, {"frequency_cm-1": 344, "symmetry": "Bu (⊥ b)", "relative_intensity": 5, "raman_active": false, "kinetic_energy": "F 61%, Li 31%"}, {"frequency_cm-1": 345, "symmetry": "Bg", "relative_intensity": null, "raman_active": true, "kinetic_energy": "F 61%, Li 33%"}, {"frequency_cm-1": 354, "symmetry": "Ag", "relative_intensity": null, "raman_active": true, "kinetic_energy": "F 82%", "motion": "bends CoF₆ groups"}, {"frequency_cm-1": 356, "symmetry": "Au (∥ b)", "relative_intensity": 1, "raman_active": false, "kinetic_energy": "F 88%", "motion": "bends CoF₆ groups"}, {"frequency_cm-1": 357, "symmetry": "Bu (⊥ b)", "relative_intensity": 22, "raman_active": false, "kinetic_energy": "F 74%, Li 24%", "motion": "bends CoF₆ groups"}, {"frequency_cm-1": 363, "symmetry": "Au (∥ b)", "relative_intensity": 13, "raman_active": false, "kinetic_energy": "F 50%, Li 41%"}, {"frequency_cm-1": 365, "symmetry": "Bg", "relative_intensity": null, "raman_active": true, "kinetic_energy": "F 78%, Li 16%", "motion": "bends CoF₆ groups"}, {"frequency_cm-1": 366, "symmetry": "Ag", "relative_intensity": null, "raman_active": true, "kinetic_energy": "F 63%, Li 28%"}, {"frequency_cm-1": 373, "symmetry": "Bg", "relative_intensity": null, "raman_active": true, "kinetic_energy": "F 76%, Li 21%"}, {"frequency_cm-1": 378, "symmetry": "Bu (⊥ b)", "relative_intensity": 23, "raman_active": false, "kinetic_energy": "F 81%, Li 17%"}, {"frequency_cm-1": 391, "symmetry": "Bu (⊥ b)", "relative_intensity": 4, "raman_active": false, "kinetic_energy": "F 85%", "motion": "stretches Co–F antisymmetrically"}, {"frequency_cm-1": 396, "symmetry": "Au (∥ b)", "relative_intensity": 49, "raman_active": false, "kinetic_energy": "F 72%, Li 24%", "motion": "stretches Co–F antisymmetrically"}, {"frequency_cm-1": 397, "symmetry": "Bg", "relative_intensity": null, "raman_active": true, "kinetic_energy": "F 86%", "motion": "stretches Co–F antisymmetrically"}, {"frequency_cm-1": 399, "symmetry": "Ag", "relative_intensity": null, "raman_active": true, "kinetic_energy": "F 79%, Li 17%", "motion": "stretches Co–F antisymmetrically"}, {"frequency_cm-1": 442, "symmetry": "Bu (⊥ b)", "relative_intensity": 58, "raman_active": false, "kinetic_energy": "F 51%, Li 41%"}, {"frequency_cm-1": 444, "symmetry": "Ag", "relative_intensity": null, "raman_active": true, "kinetic_energy": "Li 52%, F 44%"}, {"frequency_cm-1": 444, "symmetry": "Au (∥ b)", "relative_intensity": 34, "raman_active": false, "kinetic_energy": "Li 52%, F 39%"}, {"frequency_cm-1": 446, "symmetry": "Bg", "relative_intensity": null, "raman_active": true, "kinetic_energy": "Li 56%, F 40%"}, {"frequency_cm-1": 464, "symmetry": "Ag", "relative_intensity": null, "raman_active": true, "kinetic_energy": "F 58%, Co 24%, Li 17%", "motion": "stretches Co–F antisymmetrically"}, {"frequency_cm-1": 464, "symmetry": "Bu (⊥ b)", "relative_intensity": 64, "raman_active": false, "kinetic_energy": "F 48%, Li 30%, Co 22%", "motion": "stretches Co–F antisymmetrically"}, {"frequency_cm-1": 464, "symmetry": "Au (∥ b)", "relative_intensity": 0, "raman_active": false, "kinetic_energy": "F 71%, Co 20%", "motion": "stretches Co–F antisymmetrically"}, {"frequency_cm-1": 475, "symmetry": "Bg", "relative_intensity": null, "raman_active": true, "kinetic_energy": "F 55%, Co 25%, Li 20%", "motion": "stretches Co–F antisymmetrically"}, {"frequency_cm-1": 480, "symmetry": "Ag", "relative_intensity": null, "raman_active": true, "kinetic_energy": "F 73%, Co 24%", "motion": "stretches Co–F antisymmetrically"}, {"frequency_cm-1": 482, "symmetry": "Au (∥ b)", "relative_intensity": 23, "raman_active": false, "kinetic_energy": "F 74%, Co 20%", "motion": "stretches Co–F antisymmetrically"}, {"frequency_cm-1": 490, "symmetry": "Bu (⊥ b)", "relative_intensity": 100, "raman_active": false, "kinetic_energy": "F 67%, Co 27%", "motion": "stretches Co–F antisymmetrically"}, {"frequency_cm-1": 511, "symmetry": "Ag", "relative_intensity": null, "raman_active": true, "kinetic_energy": "F 60%, Co 29%", "motion": "stretches Co–F antisymmetrically"}, {"frequency_cm-1": 511, "symmetry": "Au (∥ b)", "relative_intensity": 53, "raman_active": false, "kinetic_energy": "F 63%, Co 29%", "motion": "stretches Co–F antisymmetrically"}, {"frequency_cm-1": 522, "symmetry": "Bg", "relative_intensity": null, "raman_active": true, "kinetic_energy": "F 67%, Co 28%", "motion": "stretches Co–F antisymmetrically"}, {"frequency_cm-1": 540, "symmetry": "Bg", "relative_intensity": null, "raman_active": true, "kinetic_energy": "F 85%", "motion": "stretches Co–F"}, {"frequency_cm-1": 540, "symmetry": "Ag", "relative_intensity": null, "raman_active": true, "kinetic_energy": "F 94%", "motion": "stretches Co–F"}, {"frequency_cm-1": 542, "symmetry": "Au (∥ b)", "relative_intensity": 0, "raman_active": false, "kinetic_energy": "F 94%", "motion": "stretches Co–F"}, {"frequency_cm-1": 542, "symmetry": "Bu (⊥ b)", "relative_intensity": 13, "raman_active": false, "kinetic_energy": "F 92%", "motion": "stretches Co–F"}, {"frequency_cm-1": 566, "symmetry": "Bu (⊥ b)", "relative_intensity": 16, "raman_active": false, "kinetic_energy": "F 57%, Co 28%", "motion": "stretches Co–F antisymmetrically"}, {"frequency_cm-1": 595, "symmetry": "Bg", "relative_intensity": null, "raman_active": true, "kinetic_energy": "F 60%, Co 25%, Li 15%", "motion": "stretches Co–F antisymmetrically"}]}, "ground_state": {"method": "r²SCAN+U", "program": "dft", "energy_above_hull_meV_per_atom": 0, "magnetic_order": "antiferromagnetic", "kind_of_order_is_decided_in_this_method": false}, "notes_on_the_results": {"notes": ["The Born charges, as means over directions and each element's atoms, are 1.05 for Li, 2.57 for Sr, 3.04 for Co and −1.11 for F. A line's dipole needn't follow from the mean Born charges, since their principal values run from −1.88 to −0.65 for F.", "The remaining notes are on the crystal's structure and ground state.", "The magnetic order is undecided, since the lowest states are too close to rank with confidence."]}, "run_times": {"this_property": ["r²SCAN+U finite-difference Γ-point phonons with their ground state (72 atoms, 16 k-points, spin-polarised): 2.1 h on 16 vCPUs (Intel Xeon).", "r²SCAN+U single point with Berry-phase polarisation, 55 runs (72 atoms, 36 k-points, spin-polarised): 1.8 to 8.8 min each on 16 vCPUs, summing to 3.7 h.", "HSE06 single point (72 atoms, 6 k-points, spin-polarised): 2.2 h on 16 vCPUs (Intel Xeon).", "HSE06 DFPT permittivity and Born charges with their ground state (72 atoms, 6 k-points, further k-points of its own for the field's response, spin-polarised): 30 min on 32 vCPUs (Intel Xeon).", "Together these used 143 vCPU-hours."]}}